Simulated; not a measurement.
{"formula": "BaZnNiF7", "space_group": "P2_1/c", "property": "relaxed structure and formation energy", "method": {"name": "r²SCAN+U (U = 2.4 eV on Ni)", "program": "dft", "known_error": "On oxides and halides with a U in our tests, it missed measured formation enthalpies by 0.03 eV per atom and volumes by 1% on average. Its competing phases and elements may have used any of our builds. Put on one zero, their energies agreed within 0.13 meV per atom in nine of ten, but about one magnetic run in fifty ended in another state."}, "notes": ["A learned potential took the relaxation's first steps, and DFT finished it. No distortion of lower symmetry was looked for, except any that an order of spins or orbitals brings, so the crystal may be unstable against one.", "The hull is built from a list of measured and predicted phases of these elements, in the same method. Most of those were relaxed by a learned potential and then loosely by DFT, which in a few left the potential's cell as it was.", "The energies of the metals with a U, and of O₂, F₂ and Cl₂, each have a shift that is fitted to measured formation enthalpies.", "In our tests on fluorides of Cr and Co, the method favoured the metal's higher valence by about 0.2 eV per metal atom, which bears on the energy above the hull.", "A label such as F1 counts that element's sites, in the structure's order.", "The formation energy is relative to bcc Ba, hcp Zn, Ni's fitted energy and F₂'s fitted energy.", "Our list of phases has no other structure of this formula, so none was compared.", "The relaxed crystal is itself among the listed phases, one from the Materials Project.", "In our tests on five chlorides and bromides, the gap in r²SCAN with a U was up to 1.5 eV too narrow. We have tested no fluoride, whose gap may be several eV too narrow.", "r²SCAN+U can choose the wrong magnetic order, or give one to a crystal that really has none."], "caution": "Some of these results are doubtful; see the notes after them.", "structure": {"cell": {"a": 5.516, "b": 9.851, "c": 9.371, "beta": 92.44}, "sites": [["Ba", "4e", 0.24, 0.1859, 0.498], ["Zn", "4e", 0.1998, 0.6005, 0.309], ["Ni", "4e", 0.3045, 0.6138, 0.6878], ["F", "4e", 0.0283, 0.7044, 0.7519], ["F", "4e", 0.1277, 0.5455, 0.1167], ["F", "4e", 0.1298, 0.0519, 0.1295], ["F", "4e", 0.2451, 0.6878, 0.5126], ["F", "4e", 0.3758, 0.5468, 0.8598], ["F", "4e", 0.3971, 0.0563, 0.876], ["F", "4e", 0.4819, 0.7193, 0.2527]], "relaxed_in": "r²SCAN+U (U = 2.4 eV on Ni)", "before_relaxation": {"source": "a calculated one from the Materials Project", "space_group": "P2_1/c", "cell": {"a": 5.616, "b": 10.004, "c": 9.576, "beta": 92.69}, "sites": [["Ba", "4e", 0.2402, 0.1853, 0.4997], ["Zn", "4e", 0.198, 0.6007, 0.3097], ["Ni", "4e", 0.3048, 0.6125, 0.6887], ["F", "4e", 0.0271, 0.7054, 0.75], ["F", "4e", 0.1179, 0.5427, 0.1192], ["F", "4e", 0.135, 0.0518, 0.1291], ["F", "4e", 0.2421, 0.69, 0.508], ["F", "4e", 0.3834, 0.5448, 0.8634], ["F", "4e", 0.3944, 0.0574, 0.8776], ["F", "4e", 0.4803, 0.7204, 0.2499]]}}, "values": {"formation_energy_eV_per_atom": -2.838, "energy_above_hull_meV_per_atom": 14, "band_gap_eV": 1.04, "gap_is_direct": true, "least_direct_gap_eV": 1.04, "density_g_per_cm3": 5.15, "volume_Å3_per_atom": 12.72, "magnetic_order": "ferromagnetic", "kind_of_order_is_decided_in_this_method": false, "net_moment_μB_per_formula_unit": 1.0, "dimensions_of_bonding": 3, "is_polar": false, "nearest_neighbours_Å": {"Ni–F": 1.77, "Zn–F": 1.91, "Ba–F": 2.62}, "neighbours": {"Ba": "12 F at 2.62 to 3.11 Å [BaF₁₂ anticuboctahedron; 2 more F at 3.72 to 3.83 Å]", "Zn": "6 F at 1.91 to 2.20 Å [ZnF₆ octahedron, uneven bonds, angles 76 to 103°]", "Ni": "6 F at 1.77 to 2.00 Å [NiF₆ octahedron, uneven bonds, angles 85 to 95°]", "F1, F4 and F7": "1 Ni at 1.81 to 2.00 Å, 1 Zn at 2.03 to 2.20 Å (Ni–F–Zn 98 to 132°) and 2 Ba at 2.83 to 3.11 Å", "F2": "1 Zn at 1.91 Å and 2 Ba at 2.62 and 2.65 Å", "F3 and F6": "1 Ni at 1.86 to 1.96 Å, 1 Zn at 1.98 to 1.99 Å (Ni–F–Zn 124 to 128°) and 1 Ba at 2.93 to 2.94 Å", "F5": "1 Ni at 1.77 Å and 2 Ba at 2.75 and 2.81 Å"}, "shortest_distances_of_other_pairs_Å": {"Zn–Ni": 3.1, "Ba–Ni": 3.69, "Ba–Zn": 3.74}, "lowest_mixture_of_other_formulas": [{"formula": "BaNiF5", "space_group": "P2_12_12_1", "share_of_atoms": 0.7, "formation_energy_eV_per_atom": -2.958, "structure_is_by_analogy": true}, {"formula": "ZnF2", "space_group": "P4_2/mnm", "share_of_atoms": 0.3, "formation_energy_eV_per_atom": -2.605, "structure_is_from": "the Materials Project"}], "energy_above_that_mixture_meV_per_atom": 14}, "notes_on_the_results": {"notes": ["The lowest orders that were compared lie within 1 meV per magnetic atom of each other, so in this method the crystal would order only below about 10 K, if at all, unless other pairs of spins couple more strongly.", "Through its 12 F, Ba shares faces with 1 Zn and 1 Ni, edges with 4 Ba, 2 Zn and 2 Ni, and corners with 2 Ba, 3 Zn and 3 Ni. Through its 6 F, Zn shares a face with 1 Ba, edges with 2 Ba and 1 Ni, and corners with 3 Ba and 3 Ni. Through its 6 F, Ni shares a face with 1 Ba, edges with 2 Ba and 1 Zn, and corners with 3 Ba and 3 Zn.", "The magnetic order is undecided, since the lowest states are too close to rank with confidence.", "The gap depends on the order: in r²SCAN+U and on the same k-points, another state, with opposed spins and no net moment, has a gap that is 0.10 eV wider.", "Occupations of the d shells' natural orbitals, out of 1 for each spin, with U = 2.4 eV on Ni: Ni, majority 1.00 × 4, 0.48 and minority 1.00 × 3, 0.30, 0.20.", "The electrons with a U may settle in several states, and this is the lowest that a search found in this cell.", "The band gap is direct, at a point near k = (0.1, 0, 0.36). Both edges of the gap belong to the majority spin. Here k is in the reciprocal axes of the conventional cell."]}, "run_times": {"relaxation_and_ground_state": ["The learned potential PET-OMat, first guess at the structure, which DFT may not use (40 atoms): 17 s on 4 vCPUs (AMD EPYC).", "r²SCAN+U single point, 27 runs (spin-polarised): from 12 s (40 atoms, 12 k-points, light settings) to 1.8 min (40 atoms, 84 k-points) on 16 vCPUs, summing to 14 min.", "r²SCAN+U single point (40 atoms, 20 k-points, light settings): 17 s on 4 vCPUs (AMD EPYC).", "r²SCAN+U search for the lowest filling of the orbitals, 4 runs (40 atoms, spin-polarised, light settings): from 67 s to 38 min (both of those: 6 k-points) on 4 vCPUs (AMD EPYC), summing to 66 min.", "r²SCAN+U relaxation, 3 runs (40 atoms, spin-polarised): from 55 s (20 k-points, 8 steps) to 63 s (45 k-points, 7 steps) on 16 vCPUs (AMD EPYC), summing to 3.0 min.", "r²SCAN+U single point with band energies, 3 runs (40 atoms, 84 k-points, spin-polarised): from 50 s (bands at 17 k-points) to 86 s (bands at 76 k-points) on 16 vCPUs (AMD EPYC), summing to 3.1 min.", "Together these used 9.8 vCPU-hours."]}}